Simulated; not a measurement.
{"formula": "CrFe2Zn", "space_group": "Cmmm", "property": "orbital make-up of the electronic states", "method": {"name": "r²SCAN, with Löwdin's projections of the states", "program": "our DFT code", "known_error": "In our tests on 61 crystals, our DFT code and VASP agreed within 0.05 eV on a centre and 1 point on a share nine times in ten, but another choice of orbitals often changes a share by 10 to 60% of itself, and typically moves a centre by 0.1 eV, or by 0.3 for an early metal's d and 0.7 for a metal's p."}, "notes": ["Our DFT code projects the states on free atoms' orbitals, made orthogonal by Löwdin's method, and our own script averages over energy, so counts and shares are approximate.", "A shell's centre is the mean energy of the middle 80% of its filled states, over all its element's atoms, and its marks are the means around their 10% and 90% points. Its count includes its share of the bonds, so a formally empty shell has one too.", "In our tests against measurement (in arXiv:1505.05245 and arXiv:2007.11150), r²SCAN put the d states of Zn and Cd 1.6 to 3.2 eV too high.", "Energies are from the Fermi level, and states are counted down to −12 eV, or −17 for Cr 3d and Zn 3d. A shell may have gaps between its marks, so its centre is a mean and needn't be a level. Weight in a distant band can pull a mark far out, and the centre too.", "Densities of states are of both spins, and are converged to about 5%, except beside narrow peaks and in dips. Those at the Fermi level are averaged over about 0.1 eV, so beside a steep edge they take in its tail.", "The rest of the states lies in shells that aren't named, such as most elements' outer s, or in no orbital, as between the atoms. Most metals' empty p shells aren't projected on, so their neighbours' counts and shares take in part of that weight.", "The remaining notes are on the crystal's structure and ground state.", "r²SCAN puts the magnetic metals Cr, Fe and Co too low in energy beside many of their compounds, so one that has been made can seem unstable, most of all where that element is among its competing phases.", "r²SCAN can give a metal moments that are too large, or that the real one lacks, and can choose the wrong order."], "caution": "The crystal's structure or ground state is in some doubt; see the notes after the results.", "structure": {"cell": {"a": 2.941, "b": 3.964, "c": 8.218}, "sites": [["Cr", "2a", 0, 0, 0], ["Fe", "4l", 0, 0.5, 0.2438], ["Zn", "2d", 0, 0, 0.5]], "relaxed_in": "r²SCAN", "starting_structure": "a calculated one from the Alexandria database"}, "values": {"filled_shells": {"Cr 3d": {"electrons_per_atom": 5.2, "centre_eV": -2.17, "lower_mark_eV": -4.1, "upper_mark_eV": -0.5}, "Fe 3d": {"electrons_per_atom": 6.8, "centre_eV": -2.65, "lower_mark_eV": -4.5, "upper_mark_eV": -0.8}, "Zn 3d": {"electrons_per_atom": 10.0, "centre_eV": -7.76, "lower_mark_eV": -8.4, "upper_mark_eV": -7.1}}, "states_at_the_fermi_level_per_eV_per_atom": 0.62, "mean_states_per_eV_per_atom_in_ranges_from_the_fermi_level": {"−1.5 to 0 eV": 0.95, "−0.3 to 0 eV": 0.77, "0 to 0.3 eV": 0.56, "0 to 1.5 eV": 0.87}, "shares_at_the_fermi_level_percent": {"Fe 3d": 47, "Cr 3d": 38, "the rest": 15}, "states_at_the_fermi_level_per_eV_per_atom_of_its_element": {"Cr 3d": 0.93, "Fe 3d": 0.58, "Zn 3d": 0.012}}, "ground_state": {"method": "r²SCAN", "program": "our DFT code", "energy_above_hull_meV_per_atom": 207, "magnetic_order": "ferrimagnetic", "kind_of_order_is_decided_in_this_method": false}, "notes_on_the_results": {"notes": ["Within 1.5 eV of the Fermi level the density of states, per eV and atom and averaged over about 0.1 eV, is highest (1.28) at +1.15 eV. Within 1.5 eV of the Fermi level it is lowest (0.55) at +0.15 eV.", "The remaining notes are on the crystal's structure and ground state.", "The magnetic order is undecided, since the lowest states are too close to rank with confidence."]}, "run_times": {"this_property": ["Our DFT code, r²SCAN single point with density of states (4 atoms, 1,125 k-points, 6,272-point k-mesh for the density of states, spin-polarised): 25 s on 16 vCPUs (AMD EPYC)."]}}